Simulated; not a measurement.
{"subject": "A step of wet etching: the Si–Cl bond of Si(OH)₃–Cl, attacked in water by F⁻, with 3 further water molecules", "context": "The molecule can be a dissolved product of etching. The etchant is met in ammonium fluoride and buffered HF. Clusters and etchants are crossed systematically, so this needn't be a workable etch, and one step's rate isn't a film's etch rate.", "cluster_smiles": "O[Si:1](O)(O)[Cl:2]", "etchant_smiles": "[F-:3]", "numbered_atoms": "1 is the centre, 2 leaves it, and 3 or an atom like it attacks. Protons on N, O, S and halogens are free to move, so the names are of the starting forms.", "total_charge": -1, "method": {"search": "A learned potential (OrbMol-v2), with a correction for the solvent that we fitted to DFT, searched at random for the complexes, intermediates and saddles, with protons passing directly or by way of the other molecules. It kept only paths on which the named etchant breaks the named bond, though a water may bind the centre too, and which leave the cluster's other bonds whole. So an attack by another of the molecules, on another bond or on a capping group may be faster. Most of that search ran on a quicker network that we taught to copy the potential, which then refined the lowest. All structures are closed shells, so no path by way of radicals, or of the solid's own electrons and holes, was searched.", "structures_and_vibrations": "B3LYP-D4 in PySCF, in a C-PCM continuum of water with SMD's radii (but at least 2 Å for metals), then converged the lowest candidates, followed each saddle downhill to both its ends by relaxations in short steps, and gave the vibrations, by differences of its forces. Its basis is def2-SVP on H to F, and def2-TZVP on heavier atoms without the main groups' f functions, with diffuse functions on N, chalcogens and halogens. Every structure, vibration and energy here is from DFT or beyond. ", "energies": "Final energies are single points by PySCF, in the def2-TZVPD basis with density fitting, in SMD's continuum of water at 25 °C, with SMD18's radii for Br and I and at least 2 Å for each metal. Elements past Kr have def2's scalar-relativistic core potentials, and there is no other relativity, no spin–orbit coupling and no counterpoise correction. The second continuum is C-PCM, with 1.2 times the van der Waals radii (1.32 Å for H, and at least 2.4 Å for metals) and no surface tensions. The values in a vacuum are on the same structures. There most ions with two or more negative charges don't bind their last electrons, which only the basis holds in. CCSD(T) is a composite estimate of its basis limit in a vacuum, with ωB97M-V's solvation energy added: Hartree–Fock in quadruple zeta, MP2's correlation extrapolated from triple and quadruple zeta (both by PySCF), and Psi4's DLPNO-CCSD(T) less its local MP2 in triple zeta, with its normal cut-offs, but for a tight one on pairs and looser ones on triples. The bases are jun-cc-pV(n+d)Z for H, B to F and Al to Cl, cc-pwCVnZ for the d block, and aug-cc-pwCVnZ less its highest diffuse shell for the heavier p block, with core potentials from Cu on. The d block's outer cores and the heavier p block's d shells are correlated, and other cores are frozen. On 14 small reactions of ours, the local approximation was 0.014 eV (0.6% of their mean size) from canonical CCSD(T) on average, and at most 0.04 eV (3%), and bound every complex a little too weakly.", "charges_and_bond_orders": "Charges, Wiberg's bond orders (both in intrinsic atomic orbitals) and frontier levels are ωB97M-V's in SMD. Atoms are numbered by their lines in that point's own structure, and angles are in degrees.", "free_energies": "A free energy adds to each method's energy the zero-point and thermal terms of a rigid rotor and harmonic oscillator, with Grimme's free-rotor entropy for soft modes, at 1 mol/L. Each state is the lowest arrangement that was found for it, with no symmetry number or entropy of conformers, so values are for one bond. Changes of conformer and of hydrogen bonds, the moves of protons away from an intermediate's centre or within the reactants' and products' complexes, and a metal's uptake of water are all taken to be fast.", "barriers_and_rates": "The barrier is the largest rise in free energy along the path, from the separate reactants, their complex, or any intermediate that is reached before that rise's top. B3LYP-D4, with estimated thermal terms, judges which minima off the path are so reached. But where such a minimum seemed deep enough to raise the barrier, and its way in lay within about 30 kJ/mol of that top, ωB97M-V at 25 °C settles it for all methods. Every method's barrier is along the path that is lowest by ωB97M-V, which needn't be its own lowest. Rates are Eyring's, with no tunnelling or recrossing. The continuum is that of pure water at 25 °C at every temperature, which is a rough stand-in for a hot or concentrated bath, and its own entropy is counted in the energy. Bringing molecules together costs a gas's entropy here, so a barrier from the separate reactants probably grows too fast with temperature, by roughly 15 kJ/mol in 100 K, and these rates give no reliable activation energy."}, "known_errors": "These calculations missed their check against measurements, in every method. On 31 measured rates of molecules in water, ωB97M-V's barriers are 13 kJ/mol (17%) off on average, which is over a hundredfold in rate. It orders 49 of 53 clearly different pairs of molecules' rates rightly, but its differences are about as far off as the measured ones are large. Against 19 etch rates of Si, Ge and their compounds, each taken as one site's barrier, it's 27 kJ/mol (30%) off, and orders only 16 of 21 clear pairs rightly, so it doesn't predict selectivities. Its 22 activation energies are 30 kJ/mol (51%) too low on average. No molecule tested an oxidation, fluoride's attack on Si, or any bond of Si or Ge but Si–O, and nothing tested HfO₂, ZrO₂, a low-k film or any III–V compound but AlN. In our own tests, three new searches in place of the one, with an earlier and less thorough way of following them up, moved 102 barriers by 4 kJ/mol (6%) on average, 13 of them by over 10, and by at most 26. Converging and vibrating the structures again in a triple-zeta basis on every atom moved 21 smaller cases' barriers by 1.2 kJ/mol (1.4%) on average, and by at most 4. The forces leave out the grid's response. Adding it, on a finer grid, moved 34 structures' free energies by 0.3 kJ/mol on average (0.4% of a typical barrier), and by at most 3.", "separate_reactants": {"about": "The zero of every level is the cluster alone at 1 mol/L, and the etchant together with its waters at 1 mol/L, each in the continuum.", "cluster": {"centre": "Si2", "centre's_charge": 1.81, "centre's_neighbours": [{"atoms": "Si2–Cl5", "group": "Cl, which leaves", "length_ang": 2.074, "bond_order": 0.83, "charge": -0.39, "hydrogen_bonds_accepted": 0}, {"atoms": "Si2–O1", "group": "OH", "length_ang": 1.623, "bond_order": 0.76, "charge": -0.91, "hydrogen_bonds_accepted": 0, "angle_from_the_leaving_atom": 110}, {"atoms": "Si2–O3", "group": "OH", "length_ang": 1.623, "bond_order": 0.76, "charge": -0.91, "hydrogen_bonds_accepted": 0, "angle_from_the_leaving_atom": 110}, {"atoms": "Si2–O4", "group": "OH", "length_ang": 1.623, "bond_order": 0.76, "charge": -0.91, "hydrogen_bonds_accepted": 0, "angle_from_the_leaving_atom": 110}], "highest_filled_eV": -11.477, "lowest_empty_eV": 0.549}, "etchant_with_its_waters": {"molecules": "F⁻ + 3 H₂O", "highest_filled_eV": -11.043, "imaginary_modes_counted_as_real_per_cm": ["44i"]}}, "mechanism": "associative: the centre takes a new group, and the bond breaks afterwards", "lowest_path_found": [{"point": "the reactants' complex", "molecules": "SiH₃O₃Cl + F⁻ + 3 H₂O", "free_energy_at_25_C_kJ_per_mol": {"ωB97M-V": 6.2, "PBE0-D3(BJ)": 0.3, "r²SCAN-D4": -4.1, "LC-ωPBE-D3(BJ)": 9.9, "CCSD(T)": 8.9, "ωB97M-V in C-PCM": -3.8}, "energy_without_thermal_terms_by_ωB97M-V_kJ_per_mol": -66.7, "centre": "Si2", "centre's_charge": 1.77, "centre's_neighbours": [{"atoms": "Si2–Cl5", "group": "Cl, which leaves", "length_ang": 2.087, "bond_order": 0.81, "charge": -0.41, "hydrogen_bonds_accepted": 0}, {"atoms": "Si2–O1", "group": "OH", "length_ang": 1.626, "bond_order": 0.77, "charge": -0.95, "hydrogen_bonds_accepted": 0, "angle_from_the_leaving_atom": 103}, {"atoms": "Si2–O3", "group": "OH", "length_ang": 1.626, "bond_order": 0.77, "charge": -0.95, "hydrogen_bonds_accepted": 0, "angle_from_the_leaving_atom": 109}, {"atoms": "Si2–O4", "group": "OH", "length_ang": 1.619, "bond_order": 0.8, "charge": -0.96, "hydrogen_bonds_accepted": 0, "angle_from_the_leaving_atom": 106}]}, {"point": "saddle 1", "what": "Between the two ends of its descents, Si2–F6 forms.", "unstable_mode_per_cm": "178i", "that_mode_mostly_changes": ["Si2–F6"], "free_energy_at_25_C_kJ_per_mol": {"ωB97M-V": 24.1, "PBE0-D3(BJ)": 30.2, "r²SCAN-D4": 20.3, "LC-ωPBE-D3(BJ)": 34.6, "CCSD(T)": 29.4, "ωB97M-V in C-PCM": 18.5}, "energy_without_thermal_terms_by_ωB97M-V_kJ_per_mol": -51.7, "centre": "Si2", "centre's_charge": 1.77, "centre's_neighbours": [{"atoms": "Si2–Cl5", "group": "Cl, which leaves", "length_ang": 2.127, "bond_order": 0.75, "charge": -0.45, "hydrogen_bonds_accepted": 0}, {"atoms": "Si2–O1", "group": "OH", "length_ang": 1.624, "bond_order": 0.78, "charge": -0.93, "hydrogen_bonds_accepted": 0, "angle_from_the_leaving_atom": 99}, {"atoms": "Si2–O3", "group": "OH", "length_ang": 1.647, "bond_order": 0.73, "charge": -0.92, "hydrogen_bonds_accepted": 0, "angle_from_the_leaving_atom": 98}, {"atoms": "Si2–O4", "group": "OH", "length_ang": 1.647, "bond_order": 0.73, "charge": -0.92, "hydrogen_bonds_accepted": 0, "angle_from_the_leaving_atom": 98}, {"atoms": "Si2–F6", "group": "F", "length_ang": 2.331, "bond_order": 0.17, "charge": -0.68, "hydrogen_bonds_accepted": 2, "angle_from_the_leaving_atom": 174}]}, {"point": "intermediate 1", "what": "an adduct", "molecules": "SiH₃O₃ClF⁻ + 3 H₂O", "free_energy_at_25_C_kJ_per_mol": {"ωB97M-V": -10.6, "PBE0-D3(BJ)": -2.6, "r²SCAN-D4": -9.6, "LC-ωPBE-D3(BJ)": 4.9, "CCSD(T)": -11.4, "ωB97M-V in C-PCM": -22.3}, "energy_without_thermal_terms_by_ωB97M-V_kJ_per_mol": -86.8, "centre": "Si2", "centre's_charge": 1.84, "centre's_neighbours": [{"atoms": "Si2–Cl5", "group": "Cl, which leaves", "length_ang": 2.44, "bond_order": 0.45, "charge": -0.65, "hydrogen_bonds_accepted": 0}, {"atoms": "Si2–O1", "group": "OH", "length_ang": 1.661, "bond_order": 0.72, "charge": -0.92, "hydrogen_bonds_accepted": 0, "angle_from_the_leaving_atom": 86}, {"atoms": "Si2–O3", "group": "OH", "length_ang": 1.643, "bond_order": 0.75, "charge": -0.94, "hydrogen_bonds_accepted": 0, "angle_from_the_leaving_atom": 87}, {"atoms": "Si2–O4", "group": "OH", "length_ang": 1.669, "bond_order": 0.69, "charge": -0.89, "hydrogen_bonds_accepted": 1, "angle_from_the_leaving_atom": 86}, {"atoms": "Si2–F6", "group": "F", "length_ang": 1.71, "bond_order": 0.48, "charge": -0.62, "hydrogen_bonds_accepted": 1, "angle_from_the_leaving_atom": 176}]}, {"point": "saddle 2", "what": "Between the two ends of its descents, Si2–Cl5 breaks.", "unstable_mode_per_cm": "88i", "that_mode_mostly_changes": ["Si2–Cl5"], "free_energy_at_25_C_kJ_per_mol": {"ωB97M-V": -8.3, "PBE0-D3(BJ)": 0.2, "r²SCAN-D4": -6.8, "LC-ωPBE-D3(BJ)": 8.8, "CCSD(T)": -8.7, "ωB97M-V in C-PCM": -22.1}, "energy_without_thermal_terms_by_ωB97M-V_kJ_per_mol": -85.0, "centre": "Si2", "centre's_charge": 1.87, "centre's_neighbours": [{"atoms": "Si2–Cl5", "group": "Cl, which leaves", "length_ang": 2.575, "bond_order": 0.36, "charge": -0.71, "hydrogen_bonds_accepted": 0}, {"atoms": "Si2–O1", "group": "OH", "length_ang": 1.653, "bond_order": 0.73, "charge": -0.91, "hydrogen_bonds_accepted": 0, "angle_from_the_leaving_atom": 84}, {"atoms": "Si2–O3", "group": "OH", "length_ang": 1.635, "bond_order": 0.77, "charge": -0.94, "hydrogen_bonds_accepted": 0, "angle_from_the_leaving_atom": 86}, {"atoms": "Si2–O4", "group": "OH", "length_ang": 1.66, "bond_order": 0.7, "charge": -0.89, "hydrogen_bonds_accepted": 1, "angle_from_the_leaving_atom": 83}, {"atoms": "Si2–F6", "group": "F", "length_ang": 1.688, "bond_order": 0.51, "charge": -0.61, "hydrogen_bonds_accepted": 1, "angle_from_the_leaving_atom": 175}]}, {"point": "the products' complex", "molecules": "SiH₃O₃F + Cl⁻ + 3 H₂O", "free_energy_at_25_C_kJ_per_mol": {"ωB97M-V": -73.1, "PBE0-D3(BJ)": -76.0, "r²SCAN-D4": -81.1, "LC-ωPBE-D3(BJ)": -61.7, "CCSD(T)": -75.9, "ωB97M-V in C-PCM": -89.5}, "energy_without_thermal_terms_by_ωB97M-V_kJ_per_mol": -144.9, "centre": "Si2", "centre's_charge": 1.99, "centre's_neighbours": [{"atoms": "Si2–Cl5", "group": "Cl, which leaves", "length_ang": 4.684, "bond_order": 0, "charge": -0.75, "hydrogen_bonds_accepted": 3}, {"atoms": "Si2–O1", "group": "OH", "length_ang": 1.622, "bond_order": 0.78, "charge": -0.95, "hydrogen_bonds_accepted": 0}, {"atoms": "Si2–O3", "group": "OH", "length_ang": 1.622, "bond_order": 0.78, "charge": -0.95, "hydrogen_bonds_accepted": 0}, {"atoms": "Si2–O4", "group": "OH", "length_ang": 1.623, "bond_order": 0.78, "charge": -0.95, "hydrogen_bonds_accepted": 0}, {"atoms": "Si2–F6", "group": "F", "length_ang": 1.614, "bond_order": 0.61, "charge": -0.6, "hydrogen_bonds_accepted": 0}]}], "barrier": {"at_25_C_kJ_per_mol": {"ωB97M-V": 24.1, "PBE0-D3(BJ)": 30.2, "r²SCAN-D4": 24.4, "LC-ωPBE-D3(BJ)": 34.6, "CCSD(T)": 29.4, "ωB97M-V in C-PCM": 22.3}, "range_over_the_methods_kJ_per_mol": 12.3, "that_range_as_percent_of_ωB97M-V's_barrier": 51, "by_ωB97M-V_it_runs": "from the separate reactants to saddle 1", "its_parts_by_ωB97M-V_kJ_per_mol": {"energy_in_a_vacuum": -135.7, "the_continuum": 84.0, "zero_point_energy": 15.6, "thermal_enthalpy": -5.3, "minus_T_times_entropy": 65.5}, "the_same_rise_by_the_structures'_B3LYP-D4_kJ_per_mol": 36.9}, "rates": [{"celsius": 25, "barrier_by_ωB97M-V_kJ_per_mol": 24.1, "log10_of_the_rate_per_second_with_1_mol_per_L_of_etchant": {"ωB97M-V": 8.6, "PBE0-D3(BJ)": 7.5, "r²SCAN-D4": 8.5, "LC-ωPBE-D3(BJ)": 6.7, "CCSD(T)": 7.6, "ωB97M-V in C-PCM": 8.9}, "log10_of_the_dilute_rate_constant_from_the_separate_reactants_by_ωB97M-V_L_per_mol_s": 8.6}, {"celsius": 80, "barrier_by_ωB97M-V_kJ_per_mol": 35.8, "log10_of_the_rate_per_second_with_1_mol_per_L_of_etchant": {"ωB97M-V": 7.6, "PBE0-D3(BJ)": 6.7, "r²SCAN-D4": 8.1, "LC-ωPBE-D3(BJ)": 6.0, "CCSD(T)": 6.8, "ωB97M-V in C-PCM": 8.4}}], "another_path": {"mechanism": "direct: no adduct of the new group was found to lie on the path", "points": ["the reactants' complex", {"point": "saddle 3", "what": "Between the two ends of its descents, Si2–F6 forms and Si2–Cl5 breaks.", "unstable_mode_per_cm": "183i", "that_mode_mostly_changes": ["Si2–F6"], "free_energy_at_25_C_kJ_per_mol": {"ωB97M-V": 29.2, "PBE0-D3(BJ)": 35.3, "r²SCAN-D4": 25.8, "LC-ωPBE-D3(BJ)": 39.2, "CCSD(T)": 33.9, "ωB97M-V in C-PCM": 24.4}, "energy_without_thermal_terms_by_ωB97M-V_kJ_per_mol": -39.0, "centre": "Si2", "centre's_charge": 1.77, "centre's_neighbours": [{"atoms": "Si2–Cl5", "group": "Cl, which leaves", "length_ang": 2.153, "bond_order": 0.72, "charge": -0.47, "hydrogen_bonds_accepted": 0}, {"atoms": "Si2–O1", "group": "OH", "length_ang": 1.647, "bond_order": 0.73, "charge": -0.91, "hydrogen_bonds_accepted": 0, "angle_from_the_leaving_atom": 100}, {"atoms": "Si2–O3", "group": "OH", "length_ang": 1.631, "bond_order": 0.77, "charge": -0.92, "hydrogen_bonds_accepted": 0, "angle_from_the_leaving_atom": 98}, {"atoms": "Si2–O4", "group": "OH", "length_ang": 1.63, "bond_order": 0.77, "charge": -0.92, "hydrogen_bonds_accepted": 0, "angle_from_the_leaving_atom": 97}, {"atoms": "Si2–F6", "group": "F", "length_ang": 2.337, "bond_order": 0.17, "charge": -0.64, "hydrogen_bonds_accepted": 3, "angle_from_the_leaving_atom": 179}]}, "the products' complex"], "barrier_at_25_C_kJ_per_mol": {"ωB97M-V": 29.2, "PBE0-D3(BJ)": 35.3, "r²SCAN-D4": 29.9, "LC-ωPBE-D3(BJ)": 39.2, "CCSD(T)": 33.9, "ωB97M-V in C-PCM": 28.2}}, "net_reaction": {"about": "That bond's reaction with the neutral reagent, between separate molecules in the continuum with no explicit water, each at 1 mol/L but for water, which is pure. Against eight measured equilibria, ωB97M-V's net reactions are 28 kJ/mol (109%) too favourable for the four in which HF replaces a borate's OH, and 6 (47%) off on average for the rest. Against the NBS tables (Wagman et al., J. Phys. Chem. Ref. Data 11, Suppl. 2, 1982), ωB97M-V in SMD hydrates a lone HF 14 kJ/mol (43%) too weakly, and a water 4 kJ/mol (16%) too strongly, which by itself makes the side with HF too high.", "smiles": "F + O[Si](O)(O)Cl >> Cl + O[Si](O)(O)F", "free_energy_at_25_C_kJ_per_mol": {"ωB97M-V": -43.9, "PBE0-D3(BJ)": -37.5, "r²SCAN-D4": -45.6, "LC-ωPBE-D3(BJ)": -41.1, "CCSD(T)": -45.4, "ωB97M-V in C-PCM": -47.0}, "energy_without_thermal_terms_by_ωB97M-V_kJ_per_mol": -37.9}, "starts_in_the_search": 9767, "series": ["Si–Cl, with OH or Cl on the centre, in which what changes is the number of Cl groups on the centre", "Si–Cl, with OH or OSiH₃ on the centre, in which what changes is the number of OSiH₃ groups on the centre", "Si(OH)₃–Cl with each etchant"], "structures_ang": {"the separate cluster": ["O -0.016 1.149 -1.121", "Si 0.020 0.012 0.037", "O 0.759 -1.314 -0.537", "O -1.501 -0.362 0.462", "Cl 1.051 0.726 1.688", "H 0.806 1.547 -1.448", "H 0.957 -2.062 0.048", "H -2.076 0.305 0.869"], "the reactants' complex": ["O 1.052 2.305 0.364", "Si -0.149 1.778 -0.596", "O 0.431 0.707 -1.674", "O -1.444 1.223 0.201", "Cl -0.767 3.503 -1.595", "F -1.750 -1.262 0.339", "O 2.142 0.333 1.788", "O -1.051 -1.460 -2.143", "O 0.513 -1.816 1.487", "H 1.501 1.596 0.910", "H -0.135 -0.072 -1.943", "H -1.595 0.219 0.276", "H 2.995 0.062 1.416", "H 1.550 -0.459 1.682", "H -1.824 -1.314 -2.709", "H -1.405 -1.482 -1.209", "H -0.374 -1.625 1.069", "H 0.310 -2.235 2.336"], "saddle 1": ["O 1.429 0.811 -0.636", "Si 0.082 1.419 -1.311", "O -0.679 0.519 -2.460", "O -0.840 2.439 -0.405", "Cl 0.970 2.864 -2.594", "F -1.099 -0.093 0.012", "O -0.277 -2.569 -0.230", "O 1.685 -1.169 1.208", "O -0.483 -0.006 2.556", "H 1.425 0.080 0.037", "H -1.224 -0.176 -2.056", "H -1.398 1.943 0.217", "H -0.655 -1.649 -0.205", "H -0.028 -2.713 -1.155", "H 1.062 -0.799 1.873", "H 1.142 -1.843 0.742", "H -0.786 0.022 1.609", "H -0.328 0.920 2.798"], "intermediate 1": ["O -2.279 1.737 1.059", "Si -1.465 0.351 0.639", "O -0.438 -0.348 1.714", "O -1.908 -0.486 -0.735", "Cl -3.272 -0.846 1.760", "F -0.263 1.197 -0.234", "O 2.006 0.108 -1.275", "O 0.158 -1.941 -2.032", "O 2.297 -0.148 1.468", "H -1.844 2.539 0.728", "H 0.530 -0.186 1.588", "H -2.653 -1.087 -0.578", "H 2.540 0.642 -1.883", "H 1.217 0.649 -1.065", "H 0.910 -1.334 -1.881", "H -0.594 -1.472 -1.612", "H 2.395 -0.043 0.494", "H 2.662 0.668 1.844"], "saddle 2": ["O -2.306 1.724 1.055", "Si -1.431 0.393 0.613", "O -0.440 -0.295 1.717", "O -1.907 -0.490 -0.709", "Cl -3.321 -0.911 1.778", "F -0.263 1.238 -0.265", "O 2.027 0.107 -1.283", "O 0.164 -1.930 -2.041", "O 2.272 -0.179 1.457", "H -1.922 2.556 0.734", "H 0.537 -0.174 1.596", "H -2.639 -1.092 -0.494", "H 2.606 0.606 -1.880", "H 1.260 0.687 -1.108", "H 0.913 -1.321 -1.882", "H -0.591 -1.472 -1.616", "H 2.377 -0.068 0.484", "H 2.662 0.620 1.843"], "the products' complex": ["O -0.134 0.290 2.121", "Si 0.328 1.529 1.182", "O -0.863 2.082 0.228", "O 1.711 1.248 0.382", "Cl -0.669 -2.035 -1.689", "F 0.663 2.740 2.196", "O 0.390 -2.164 1.245", "O 1.482 0.200 -2.058", "O -2.551 0.285 -0.769", "H 0.081 -0.639 1.819", "H 0.086 -2.173 0.304", "H 1.659 0.861 -0.538", "H 1.345 -2.329 1.198", "H -1.996 -0.481 -1.057", "H 0.823 -0.533 -1.988", "H 2.298 -0.227 -2.363", "H -3.132 -0.076 -0.080", "H -1.521 1.422 -0.134"], "saddle 3": ["O 1.544 1.378 0.067", "Si -0.009 1.586 -0.441", "O -0.410 0.965 -1.894", "O -1.161 1.732 0.704", "Cl 0.067 3.657 -1.025", "F -0.034 -0.657 0.213", "O 2.131 -1.608 1.394", "O -0.532 -1.808 -2.040", "O -1.903 -0.612 1.992", "H 2.109 2.163 0.005", "H -0.456 -0.011 -2.016", "H -1.481 0.935 1.187", "H 1.341 -1.214 0.946", "H 2.761 -0.875 1.457", "H -0.294 -1.595 -1.101", "H 0.270 -2.191 -2.427", "H -2.733 -0.974 1.645", "H -1.209 -0.873 1.334"]}, "run_times": ["search by a learned potential (OrbMol-v2) plus a model of solvation, 2 runs (10 to 18 atoms): 170 to 1,111 s each on 16 vCPUs (AMD EPYC, Intel Xeon).", "convergence of saddles, with the descents to their ends, by B3LYP-D4 in C-PCM water, in PySCF, 3 runs (18 atoms): 345 to 604 s each on 8 vCPUs (AMD EPYC).", "relaxation of the lowest candidates by B3LYP-D4 in C-PCM water, in PySCF, 3 runs (18 atoms): 209 to 511 s each on 8 vCPUs (AMD EPYC).", "vibrations by B3LYP-D4 in C-PCM water, in PySCF, 6 runs (18 atoms): 206 to 362 s each on 16 vCPUs (AMD EPYC, Intel Xeon).", "search by a learned potential (OrbMol-v2) plus a model of solvation, 4 runs (2 to 8 atoms): 9 to 157 s each on 4 vCPUs (AMD EPYC, Intel Xeon).", "relaxation of the lowest candidates by B3LYP-D4 in C-PCM water, in PySCF, 5 runs (2 to 10 atoms): 12 to 149 s each on 4 vCPUs (AMD EPYC, Intel Xeon).", "vibrations by B3LYP-D4 in C-PCM water, in PySCF, 5 runs (2 to 10 atoms): 7 to 94 s each on 4 vCPUs (AMD EPYC, Intel Xeon).", "def2-TZVPD single points in PySCF, in four functionals in SMD water, and in ωB97M-V also in C-PCM and a vacuum, 11 runs (2 to 18 atoms): 9 to 479 s each on 4 vCPUs (AMD EPYC, Intel Xeon)."]}